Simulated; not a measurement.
{"formula": "RbYbSiS4", "space_group": "P2_12_12_1", "property": "electric field gradients and quadrupole couplings", "method": {"name": "r²SCAN+rVV10", "program": "dft", "known_error": "In our tests on 74 crystals, none a known magnet or with a U, 83 quadrupole couplings lay typically 10% from the measured ones, but small ones can be far off, and in four salts with nearly degenerate d orbitals Fe's Mössbauer splittings were mostly 1.6 to 3 times too large."}, "notes": ["The gradients are for atoms at rest. Vzz is the tensor's principal value of largest size. A coupling is the size of eQVzz/h, for the isotope's tabulated quadrupole moment Q (Stone, IAEA, INDC(NDS)-0833, 2021). A site's number counts its element's sites in the structure's order.", "Spin–orbit coupling is left out, which can move the gradients at and beside Yb. In our tests it moved some heavy elements' by next to nothing, and Bi's in Bi₂Se₃ by over half.", "The gradients are those of the magnetic state, whose order, uneven filling of the orbitals or slight distortion can give a site a gradient or an asymmetry that the structure's symmetry forbids. Where it makes a site's atoms differ, the largest is given. An NQR line leaves out the hyperfine field of that order, which would split it.", "The remaining notes are on the crystal's structure and ground state.", "r²SCAN binds trivalent Yb too weakly, by about 0.6 eV for each Yb atom beyond its usual error, and divalent YbCl₂ by 0.4, in our tests against measurement. It also puts Yb's filled 4f levels too high, which narrows the gap of a compound of divalent Yb or closes it.", "Beside the open 4f shell of trivalent Ce, Eu or Yb, the gap in r²SCAN+rVV10 usually opens at the 4f levels, and was 4 to 8 times too narrow in our tests on five oxides.", "r²SCAN+rVV10 can choose the wrong magnetic order, or give one to a crystal that really has none."], "caution": "The crystal's structure or ground state is in some doubt; see the notes after the results.", "values": {"sites": {"Rb": {"Vzz_1e21_V_per_m2": 3.22, "asymmetry": 0.39, "Vzz_axis": "at 79° to its shortest bond (to S)", "isotope": "87Rb", "quadrupole_coupling_size_MHz": 10.4, "highest_NQR_line_MHz": 5.33}, "Yb": {"Vzz_1e21_V_per_m2": null}, "Si": {"Vzz_1e21_V_per_m2": -0.95, "asymmetry": 0.63}, "S1": {"Vzz_1e21_V_per_m2": 9.3, "asymmetry": 0.25, "isotope": "33S", "quadrupole_coupling_size_MHz": 15.6, "highest_NQR_line_MHz": 7.88}, "S2": {"Vzz_1e21_V_per_m2": 7.96, "asymmetry": 0.23, "isotope": "33S", "quadrupole_coupling_size_MHz": 13.4, "highest_NQR_line_MHz": 6.74}, "S3": {"Vzz_1e21_V_per_m2": 7.93, "asymmetry": 0.25, "isotope": "33S", "quadrupole_coupling_size_MHz": 13.3, "highest_NQR_line_MHz": 6.72}, "S4": {"Vzz_1e21_V_per_m2": 8.13, "asymmetry": 0.07, "isotope": "33S", "quadrupole_coupling_size_MHz": 13.6, "highest_NQR_line_MHz": 6.83}}}, "structure": {"cell": {"a": 6.322, "b": 6.598, "c": 16.765}, "sites": [["Rb", "4a", 0.0201, 0.0072, 0.0316], ["Yb", "4a", 0.2124, 0.032, 0.7754], ["Si", "4a", 0.2127, 0.5161, 0.1643], ["S", "4a", 0.05, 0.0149, 0.4123], ["S", "4a", 0.0614, 0.2521, 0.6433], ["S", "4a", 0.102, 0.5727, 0.2816], ["S", "4a", 0.1049, 0.7529, 0.653]], "relaxed_in": "r²SCAN+rVV10", "starting_structure": "a guess, made by putting other elements into another crystal's structure, and relaxing or resizing it with learned potentials"}, "ground_state": {"method": "r²SCAN+rVV10", "program": "dft", "energy_above_hull_meV_per_atom": 0, "magnetic_order": "antiferromagnetic"}, "notes_on_the_results": {"notes": ["In 10²¹ V/m², Vzz comes out as −4.86 (asymmetry 0.66) at Yb. That isn't given as a value, since the f shell may be partly filled, and this calculation can't be relied on for which of its orbitals are filled.", "The remaining notes are on the crystal's structure and ground state.", "Learned potentials relaxed some other structures of this formula and put them higher, and DFT didn't calculate them, so one may still be lower.", "The ground state's band edges weren't searched for again with spin–orbit coupling, so its gap with that may be too wide."]}, "run_times": {"this_property": ["r²SCAN+rVV10 single point with electric field gradients (56 atoms, 32 k-points, spin-polarised): 8.0 min on 16 vCPUs (Intel Xeon)."]}}